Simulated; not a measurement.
{"formula": "ZnCrP2O7", "space_group": "P2_1/c", "property": "orbital make-up of the electronic states", "method": {"name": "r²SCAN+U (U = 1 eV on Cr), with Löwdin's projections of the states", "program": "our DFT code", "known_error": "In our tests on eleven compounds of Cr to Ni, VASP's U, which acts on other orbitals than our DFT code's, gave the d states 1 to 9 points more of the valence edge, in one made the lowest empty state another band's, and moved the d states' centre up by up to 0.4 eV and the anion's p down by up to 0.6 in the five where those were compared, while another choice of orbitals often changes a share by 10 to 60% of itself."}, "notes": ["Our DFT code projects the states on free atoms' orbitals, made orthogonal by Löwdin's method, and our own script averages over energy, so counts and shares are approximate.", "A shell's centre is the mean energy of the middle 80% of its filled states, over all its element's atoms, and its marks are the means around their 10% and 90% points. Its count includes its share of the bonds, so a formally empty shell has one too.", "What a shell has below the lowest energy that is counted, as in the 2s bands of N, O and F, is left out, so its count can be short.", "In our tests against measurement (in arXiv:1505.05245 and arXiv:2007.11150), r²SCAN put the d states of Zn and Cd 1.6 to 3.2 eV too high.", "Energies are from the valence-band top, and states are counted down to −12 eV, or −17 for Zn 3d. A shell may have gaps between its marks, so its centre is a mean and needn't be a level. Weight in a distant band can pull a mark far out, and the centre too.", "The U lowers the filled states of the shell that it acts on and raises the empty ones, so these figures depend on its size.", "The shares of the highest filled and the lowest empty state are means over any states that are degenerate with them. Those within 0.3 eV can differ, since a flatter band nearby can outweigh that state.", "The rest of the states lies in shells that aren't named, such as most elements' outer s, or in no orbital, as between the atoms. Most metals' empty p shells aren't projected on, so their neighbours' counts and shares take in part of that weight.", "The remaining notes are on the crystal's structure and ground state.", "In our tests on oxides, the gap in r²SCAN with a U missed measured ones by 0.5 eV on average, and was about as often too wide as too narrow.", "r²SCAN+U can choose the wrong magnetic order, or give one to a crystal that really has none."], "caution": "The crystal's structure or ground state is in some doubt; see the notes after the results.", "structure": {"cell": {"a": 7.026, "b": 8.318, "c": 9.218, "beta": 109.81}, "sites": [["Zn", "4e", 0.1887, 0.0658, 0.3134], ["Cr", "4e", 0.2604, 0.062, 0.8886], ["P", "4e", 0.0403, 0.7277, 0.9735], ["P", "4e", 0.431, 0.7435, 0.2515], ["O", "4e", 0.0035, 0.0883, 0.6374], ["O", "4e", 0.0472, 0.611, 0.3939], ["O", "4e", 0.1124, 0.2424, 0.4409], ["O", "4e", 0.2557, 0.6898, 0.095], ["O", "4e", 0.3795, 0.5963, 0.8022], ["O", "4e", 0.3801, 0.2504, 0.2964], ["O", "4e", 0.4492, 0.6099, 0.3675]], "relaxed_in": "r²SCAN+U (U = 1 eV on Cr)", "starting_structure": "a calculated one from the Materials Project"}, "values": {"filled_shells": {"Zn 3d": {"electrons_per_atom": 9.9, "centre_eV": -6.56, "lower_mark_eV": -8.1, "upper_mark_eV": -4.6}, "Cr 3d": {"electrons_per_atom": 4.4, "centre_eV": -1.6, "lower_mark_eV": -6.0, "upper_mark_eV": -0.1}, "P 3p": {"electrons_per_atom": 1.0, "centre_eV": -7.81, "lower_mark_eV": -9.7, "upper_mark_eV": -4.7}, "O 2p": {"electrons_per_atom": 4.9, "centre_eV": -5.66, "lower_mark_eV": -9.0, "upper_mark_eV": -3.3}}, "shares_within_0.3_eV_of_the_valence_band_top_percent": {"Cr 3d": 80, "O 2p": 12, "P 3p": 1, "the rest": 7}, "shares_within_0.3_eV_of_the_conduction_band_bottom_percent": {"Cr 3d": 75, "O 2p": 12, "P 3p": 2, "the rest": 11}, "shares_of_the_highest_filled_state_percent": {"Cr 3d": 79, "O 2p": 14, "P 3p": 1, "the rest": 7}, "shares_of_the_lowest_empty_state_percent": {"Cr 3d": 77, "O 2p": 10, "P 3p": 2, "the rest": 11}}, "ground_state": {"method": "r²SCAN+U", "program": "our DFT code", "energy_above_hull_meV_per_atom": 40, "magnetic_order": "antiferromagnetic", "kind_of_order_is_decided_in_this_method": false}, "notes_on_the_results": {"notes": ["The remaining notes are on the crystal's structure and ground state.", "Another structure of this formula, one from the Materials Project in space group P-1, lies 13 meV per atom below the crystal.", "The magnetic order is undecided, since the lowest states are too close to rank with confidence.", "The electrons with a U may settle in several states, and this is the lowest that a search found in this cell."]}, "run_times": {"this_property": ["Our DFT code, r²SCAN+U single point with density of states (44 atoms, 36 k-points, 441-point k-mesh for the density of states, spin-polarised): 15 min on 16 vCPUs (AMD EPYC)."]}}